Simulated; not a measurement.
{"formula": "CaPtZn", "space_group": "Cmcm", "property": "optical response and colour of a metal", "method": {"name": "r²SCAN", "program": "dft", "known_error": "In our tests on 21 metals, its reflectance near 633 nm missed the measured one by 4 percentage points in the median, but by 19 to 28 in copper, TiN and AuAl₂, and in an earlier test by 38 in VN."}, "notes": ["The spectrum is that of independent particles, without local fields or spin–orbit coupling. The free electrons' damping isn't calculated, but taken as 0.1 eV. The transitions between bands are smeared by 0.1 eV, and their lifetimes, which would smooth peaks and dips, are left out.", "A reflectance is a flat surface's at normal incidence, and the colour is that of its mirror reflection in daylight. They and ε are means over polarisations. The film is free-standing and has that mean ε, and the sunlight is AM1.5G. The sphere is far smaller than the wavelength, and a value for a range is a mean over photon energy.", "The lowest plasmon is taken as the first energy at which ε₁ rises through zero with an ε₂ under 2, or under 5 if that zero is sharp. The strongest peak of energy loss can lie far higher."], "caution": "The crystal's structure or ground state is in some doubt; see the notes after the results.", "structure": {"cell": {"a": 4.147, "b": 10.329, "c": 5.543}, "sites": [["Ca", "4c", 0, 0.2878, 0.25], ["Pt", "4c", 0, 0.5742, 0.25], ["Zn", "4a", 0, 0, 0]], "relaxed_in": "r²SCAN", "starting_structure": "a calculated one from the Open Quantum Materials Database"}, "values": {"unscreened_plasma_energy_of_free_electrons_eV": 4.81, "least_unscreened_plasma_energy_over_polarisations_eV": 3.14, "polarisation_of_plasmon_and_onset": "along a", "lowest_plasmon_eV": 7.93, "interband_onset_eV": null, "reflectance_percent": {"450 nm": 50, "550 nm": 57, "633 nm": 65, "650 nm": 66}, "permittivity_at_633_nm": {"ε1": -8.0, "ε2": 9.9}, "interband_ε2": {"0.5 eV": 77, "0.75 eV": 50, "1 eV": 24, "1.25 eV": 20, "1.5 eV": 18, "2 eV": 9.2, "3 eV": 7.1, "5 eV": 6.1}, "plasmonic_quality_−ε1/ε2_at_633_nm": 0.81, "colour_CIELAB": {"L*": 81, "a*": 3, "b*": 8, "C*": 9}, "sunlight_absorbed_by_an_opaque_piece_percent": 37, "daylight_through_a_10_nm_film_percent": 44, "width_of_hyperbolic_range_eV": 0.0, "absorption_of_a_small_sphere_in_water_um2_per_um3": {"400 to 700 nm": 26, "700 to 1350 nm": 4.5}, "mean_interband_ε2_from_800_to_2500_nm": 34}, "ground_state": {"method": "r²SCAN", "program": "dft", "energy_above_hull_meV_per_atom": 52, "magnetic_order": "none"}, "notes_on_the_results": {"notes": ["The free electrons' plasma energy is 4.81 eV (6.3 along a, 3.1 along b and 4.4 along c). The plasmon is given for light polarised along a, where the crystal conducts best. With the transitions between bands, the lowest plasmon lies at 7.93 eV, where that polarisation's ε₁ rises through zero and ε₂, with the free electrons' part, is 1.9. By axis, the lowest plasmons are: 7.93 eV along a, none under 8 eV (a zero at 0.78 eV is too damped) along b and none under 8 eV (a zero at 2.90 eV is too damped) along c.", "For light polarised along a, the ε₂ of the transitions between bands is already over 1 at 0.3 eV, the lowest energy that is looked at, so no onset is given. A clear window, in which it stays under 1 just above the plasmon, is looked for only where the plasmon lies under 5 eV.", "At 633 nm, by axis, ε is −17 + 5.3i along a, 2.2 + 13i along b and −9.1 + 12i along c. Depending on the polarisation, it reflects 87% along a, 43% along b and 65% along c, a contrast of 44 points.", "The absorption of a small sphere of it in water has no strong, clear peak between 0.5 and 5 eV, but rises to 77 μm² per μm³ by 5 eV. The sphere's plasmon needs ε₁ near −3.5 and a small ε₂.", "From 0.79 eV to 5.39 eV, ε₁ is negative for one polarisation and positive for another, and that is the widest of several such stretches. But to count as hyperbolic it has to be larger in size than ε₂ in both, and no such range is 0.05 eV wide. Within that stretch it comes nearest at 1.02 eV, where ε is −79 + 36i along a, 10 + 14i along b and −12 + 27i along c.", "The remaining notes are on the crystal's structure and ground state.", "The crystal lies 52 meV per atom above another structure of this formula, one built by analogy with a form of CaPdZn, in space group Pnma."]}, "run_times": {"this_property": ["r²SCAN single point with independent-particle optics (6 atoms, 600 k-points, 300-point k-mesh for the optics, 97 bands, k·p interpolation between the k-points): 93 s on 4 vCPUs (Intel Xeon)."]}}